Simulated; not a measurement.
{"formula": "Sc2Te3", "space_group": "Fddd", "property": "point defect", "of": {"defect": "O on Te's site", "site": ["Te", "16e", 0.378, 0.125, 0.125]}, "method": {"name": "HSE06 supercell at one k-point, with the atoms relaxed from where r²SCAN+rVV10 left them after a search in PBEsol, and corrected for its size, with r²SCAN+rVV10's changes of energy in a larger supercell of 120 atoms", "program": "VASP 6.6.1, with our DFT code for the band gap and the permittivities, and pydefect 0.10.1 for the correction", "known_error": "This sort of defect wasn't checked systematically, but donors' levels deeper than 0.1 eV were 0.3 eV from measured ones on average, and anion vacancies' 0.5 eV; those tests had no larger supercell and no relaxation in the hybrid."}, "notes": ["An electron that might trap itself beside it wasn't sought. Only the nearest neighbours are listed, so longer bonds may be left out. An element's sites are numbered in the order in which the structure lists them.", "The remaining notes are on the crystal's structure and ground state.", "With spin–orbit coupling a gap in r²SCAN+rVV10 is usually too narrow, so it needn't be nearer the real one than the gap without."], "caution": "Some of these results are doubtful; see the notes after them.", "structure": {"origin_choice": 2, "cell": {"a": 8.255, "b": 11.661, "c": 24.681}, "sites": [["Sc", "16g", 0.125, 0.125, 0.0428], ["Sc", "16g", 0.125, 0.125, 0.3746], ["Te", "16e", 0.378, 0.125, 0.125], ["Te", "32h", 0.1247, 0.3749, 0.5419]], "relaxed_in": "r²SCAN+rVV10", "starting_structure": "a measured one from the Crystallography Open Database"}, "values": {"host_band_gap_eV": 0.61, "stable_charges": [0], "transition_levels": []}, "ground_state": {"method": "r²SCAN+rVV10", "program": "our DFT code", "energy_above_hull_meV_per_atom": 0, "magnetic_order": "none"}, "notes_on_the_results": {"notes": ["Charges from +2 to −2 were calculated, in a supercell of 60 atoms whose images lie 11.7 Å apart. There, at one mean-value k-point, away from Γ, VASP relaxed 61 defect structures with PBEsol, and then, with r²SCAN+rVV10, the best at each charge that the defect held. A relaxation stops, often at its first step in the second functional, once it is predicted to gain under 4 meV more in the first or 8 meV in the second, and that gain is counted. One that runs out of steps may have up to 50 meV left. The size correction (after Kumagai and Oba) uses a static permittivity of 22 to 23 by axis, from our DFT code's perturbation theory with r²SCAN. That functional gives this crystal a direct gap of only 0.26 eV, so the permittivity is a rough one, from a coarse k-mesh that avoids the points of high symmetry. Each of two sites of Te had its own search through the charges. The numbers here are for the site Te1, on which the defect costs least in r²SCAN+rVV10, to within 0.1 eV, in mid-gap.", "VASP then relaxed the perfect cell and two of the defect's structures in HSE06, on the same lattice but without dispersion forces. The perfect cell's atoms moved by up to 0.02 Å, which gained 0.02 eV, and the defect's structures were given the same moves beforehand. The valence-band top is the perfect cell's highest level, moved by r²SCAN's step from its k-point to the true top. The gap of 0.61 eV is HSE06's by our DFT code on r²SCAN's structure, plus the 0.01 eV by which relaxing widened it at the cell's k-point. Spin–orbit coupling is left out, and may narrow that gap by up to a few tenths of an eV.", "With r²SCAN+rVV10, VASP also relaxed the states that are stable or nearly so in a larger supercell, of 120 atoms whose images lie 16.0 Å apart, and corrected them likewise. That changed their energies by +0.07 eV at 0. HSE06 wasn't run in that cell, and its energies at those charges are given the same changes.", "The defect is neutral at every Fermi level, with no level found in the gap. No positive state was found to be stable in the gap. No negative state was found to be stable in the gap.", "Counting from the valence-band top, the study from r²SCAN+rVV10's energies, in HSE06's gap of 0.60 eV on r²SCAN's structure, has no level in the gap.", "At a charge of 0, it has 3 Sc at 2.04 Å, where Te had 4 Sc at 2.91 Å (of which 1 Sc is now 4.03 Å away), and lies 1.0 Å off the site.", "The defect's own relaxation in HSE06 gained 0.05 eV at +2 and 0.01 eV at 0.", "The levels on the other site are only for information, and are from r²SCAN+rVV10's energies in the first supercell, counted from HSE06's valence-band top. On Te2 it costs 0.17 eV more in mid-gap, and has no level in the gap.", "Another form of this crystal is 1 meV per atom lower, so this one may be unstable to a distortion that this supercell can't hold.", "The remaining notes are on the crystal's structure and ground state.", "In r²SCAN+rVV10, a gap as narrow as this crystal's is often half the real one, or less."]}, "run_times": {"this_property": ["Our DFT code, r²SCAN single point (20 atoms, 25 k-points): 12 s on 4 vCPUs (AMD EPYC).", "Our DFT code, r²SCAN single point (20 atoms, 96 k-points): 12 s on 16 vCPUs (AMD EPYC).", "Our DFT code, r²SCAN single point with band energies, 2 runs (20 atoms, 48 k-points): 14 s (bands at 18 k-points) and 26 s (bands at 63 k-points) on 16 vCPUs (AMD EPYC).", "Our DFT code, HSE06 single point with band energies, 2 runs (20 atoms, 32 k-points): 2.6 min (bands at 4 k-points) and 3.7 min (bands at 1 k-point) on 32 vCPUs (AMD EPYC).", "Our DFT code, r²SCAN single point with band energies (20 atoms, 32 k-points, bands at 4 k-points): 3 s on one H100 GPU.", "Our DFT code, r²SCAN DFPT permittivity and Born charges with their ground state (20 atoms, 15 k-points): 76 s on one H100 GPU.", "Our DFT code, r²SCAN DFPT Γ-point phonons with their ground state (20 atoms, 15 k-points): 39 min on 16 vCPUs (AMD EPYC).", "pydefect, finite-size charge corrections, 56 runs: 2 to 4 s each on 4 vCPUs, summing to 2.2 min.", "Its runs, timed or not, include those on the perfect crystal, and the semilocal search for the defect's structures."]}}